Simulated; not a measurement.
{"formula": "B2S2O9", "space_group": "C2", "property": "phonon spectrum", "method": {"name": "harmonic phonons by finite displacements in r²SCAN+rVV10", "program": "The DFT code for the forces and phonopy 4.13 for the dynamical matrices, with our own scripts for the force constants, their interpolation and the sums", "known_error": "In our tests of r²SCAN on insulators without moments, the highest optical frequency at Γ, without any longitudinal shift, was typically 1.3% from the measured one (91 crystals) and the entropy at 298 K 1.2% (62), with nine in ten within about 6 and 4%, but one soft polar mode was 30% too low. Those tests had phonopy's usual interpolation, and not this one, which hasn't been tested against measurement. It's least sure for the softest sound waves, which it can make too stiff or too soft, and so for the displacements, above all in layers, chains or molecules."}, "notes": ["The force constants are from frozen waves at 14 distinct wavevectors, on a superlattice that is at least 16 Å across.", "The LO–TO splitting is from Born charges and ε∞ found by perturbation theory with r²SCAN.", "The optical frequencies at Γ are without the shift of the longitudinal modes.", "The sums over the modes are given whether or not the crystal survives to each temperature, and leave out anharmonicity and thermal expansion.", "An instability between the calculated wavevectors could be missed, as could a weak one to a uniform strain.", "The Debye temperature is that of a Debye spectrum with the same mean frequency, and can lie far from the usual one, which rests on the sound waves.", "Wavevectors q are in the reciprocal axes of the conventional cell.", "The remaining notes are on the crystal's structure and ground state.", "The gap in r²SCAN+rVV10 is typically 20 to 30% too narrow, by our tests."], "structure": {"cell": {"a": 7.769, "b": 4.151, "c": 8.459, "beta": 95.16}, "sites": [["B", "4c", 0.0019, 0, 0.8536], ["S", "4c", 0.1679, 0.4986, 0.7291], ["O", "2a", 0, 0.8552, 0], ["O", "4c", 0.0361, 0.7659, 0.7253], ["O", "4c", 0.1321, 0.2671, 0.8615], ["O", "4c", 0.166, 0.1614, 0.208], ["O", "4c", 0.1685, 0.3501, 0.5798]], "relaxed_in": "r²SCAN+rVV10", "starting_structure": "a calculated one from the Materials Project"}, "values": {"has_imaginary_modes": false, "highest_frequency_cm-1": 1456, "optical_frequencies_at_gamma_cm-1": [101, 105, 164, 202, 214, 252, 281, 298, 325, 372, 465, 466, 519, 520, 549, 556, 609, 615, 629, 650, 657, 674, 767, 773, 835, 852, 980, 985, 998, 1022, 1024, 1040, 1210, 1287, 1413, 1447], "highest_longitudinal_frequency_at_gamma_cm-1": 1456, "frequencies_at_zone_boundary_cm-1": {"q = (0, 0, 1/2)": [47, 51, 53, 90, 96, 155, 199, 199, 267, 275, 301, 327, 372, 466, 468, 519, 520, 549, 558, 609, 615, 628, 652, 657, 684, 767, 773, 841, 851, 980, 993, 1003, 1021, 1024, 1058, 1210, 1387, 1445, 1451], "q = (1/2, 1/2, 1/2)": [87, 97, 146, 177, 183, 233, 247, 262, 303, 321, 342, 355, 404, 413, 439, 446, 482, 528, 539, 564, 578, 616, 660, 708, 765, 794, 796, 858, 896, 994, 1001, 1021, 1036, 1062, 1136, 1197, 1288, 1408, 1420], "q = (1, 0, 1/2)": [88, 107, 126, 133, 158, 177, 267, 287, 299, 378, 379, 393, 409, 420, 460, 464, 484, 523, 533, 558, 576, 600, 603, 670, 739, 838, 840, 870, 883, 995, 1011, 1022, 1037, 1072, 1145, 1197, 1300, 1406, 1414], "q = (1, 0, 0)": [93, 105, 112, 136, 171, 191, 243, 290, 299, 378, 380, 394, 409, 422, 459, 464, 483, 523, 536, 557, 572, 602, 608, 670, 735, 838, 840, 870, 884, 994, 1007, 1019, 1038, 1084, 1149, 1197, 1295, 1404, 1415], "q = (1/2, 1/2, 0)": [97, 119, 139, 159, 173, 226, 253, 278, 303, 322, 340, 354, 403, 411, 436, 447, 481, 530, 539, 565, 578, 617, 661, 708, 764, 793, 794, 856, 898, 993, 1000, 1019, 1033, 1072, 1142, 1197, 1285, 1406, 1421]}, "dispersion_cm-1": {"(ζ, 0, 0)": {"ζ = 0": [0, 0, 0, 101, 105, 164, 203, 214, 254, 281, 299, 325, 374, 465, 466, 519, 521, 549, 609, 610, 615, 629, 657, 664, 678, 773, 832, 852, 891, 980, 985, 1022, 1024, 1040, 1144, 1210, 1288, 1413, 1447], "ζ = 1/2": [66, 96, 116, 131, 156, 179, 228, 245, 272, 299, 318, 345, 399, 424, 469, 498, 510, 560, 581, 585, 602, 608, 624, 671, 713, 820, 838, 858, 883, 977, 992, 1031, 1033, 1062, 1146, 1203, 1292, 1405, 1432], "ζ = 1": [93, 105, 112, 136, 171, 191, 243, 290, 299, 378, 380, 394, 409, 422, 459, 464, 483, 523, 536, 557, 572, 602, 608, 670, 735, 838, 840, 870, 884, 994, 1007, 1019, 1038, 1084, 1149, 1197, 1295, 1404, 1415]}, "(0, ζ, 0)": {"ζ = 0": [0, 0, 0, 101, 105, 164, 202, 214, 252, 281, 299, 332, 372, 466, 468, 520, 520, 549, 556, 613, 615, 650, 652, 674, 680, 767, 774, 835, 961, 985, 994, 998, 1024, 1040, 1122, 1228, 1287, 1413, 1456], "ζ = 1/2": [72, 140, 146, 184, 223, 229, 247, 273, 283, 303, 347, 351, 377, 415, 427, 447, 462, 526, 542, 574, 621, 628, 631, 711, 763, 801, 805, 842, 883, 996, 1006, 1026, 1050, 1055, 1136, 1201, 1284, 1407, 1421], "ζ = 1": [93, 105, 112, 136, 171, 191, 243, 290, 299, 378, 380, 394, 409, 422, 459, 464, 483, 523, 536, 557, 572, 602, 608, 670, 735, 838, 840, 870, 884, 994, 1007, 1019, 1038, 1084, 1149, 1197, 1295, 1404, 1415]}, "(0, 0, ζ)": {"ζ = 0": [0, 0, 0, 101, 105, 164, 202, 214, 254, 281, 299, 325, 372, 465, 466, 519, 522, 549, 558, 609, 615, 629, 652, 657, 684, 767, 773, 841, 852, 980, 994, 1002, 1022, 1024, 1058, 1210, 1387, 1447, 1449], "ζ = 1/4*": [32, 34, 35, 95, 102, 160, 200, 205, 261, 278, 300, 326, 372, 465, 467, 519, 521, 549, 558, 609, 615, 628, 652, 657, 683, 767, 774, 841, 851, 980, 994, 1002, 1022, 1024, 1058, 1210, 1387, 1446, 1450], "ζ = 1/2": [47, 51, 53, 90, 96, 155, 199, 199, 267, 275, 301, 327, 372, 466, 468, 519, 520, 549, 558, 609, 615, 628, 652, 657, 684, 767, 773, 841, 851, 980, 993, 1003, 1021, 1024, 1058, 1210, 1387, 1445, 1451]}}, "density_of_states": {"bin_width_cm-1": 100, "percent_of_modes": [3, 10, 11, 8, 10, 10, 8, 6, 7, 4, 10, 3, 3, 1, 5]}, "mean_frequency_cm-1": 634, "mean_frequency_by_element_cm-1": {"B": 820, "S": 695, "O": 579}, "debye_temperature_of_the_mean_frequency_K": 1216, "widest_gap_cm-1": 56, "branch_groups": [{"branches": 29, "range_cm-1": [0, 961], "kinetic_energy_percent": {"O": 73, "B": 14, "S": 13}}, {"branches": 6, "range_cm-1": [970, 1150], "kinetic_energy_percent": {"O": 63, "S": 23, "B": 13}}, {"branches": 1, "range_cm-1": [1195, 1228], "kinetic_energy_percent": {"B": 80, "O": 19}}, {"branches": 1, "range_cm-1": [1284, 1387], "kinetic_energy_percent": {"O": 57, "B": 36}}, {"branches": 2, "range_cm-1": [1403, 1456], "kinetic_energy_percent": {"O": 58, "S": 41}}], "zero_point_energy_meV_per_atom": 117.9, "vibrational_free_energy_meV_per_atom": {"50 K": 118, "100 K": 117, "200 K": 112, "298 K": 103, "600 K": 48, "1000 K": -72}, "vibrational_entropy_J_per_K_mol_atoms": {"50 K": 0.6, "100 K": 2.4, "200 K": 6.9, "298 K": 11.3, "600 K": 23.1, "1000 K": 34.1}, "isochoric_heat_capacity_J_per_K_mol_atoms": {"50 K": 1.4, "100 K": 4.1, "200 K": 9.2, "298 K": 13.3, "600 K": 20.0, "1000 K": 22.8}, "isochoric_specific_heat_at_298_K_J_per_g_K": 0.752, "mean_on_site_force_constant_N_per_m": {"B": 488, "S": 1279, "O": 439}, "rms_displacement_along_one_axis_at_298_K_Å": {"B": 0.08, "S": 0.074, "O": 0.093}, "rms_displacement_along_one_axis_at_0_K_Å": {"B": 0.052, "S": 0.04, "O": 0.056}, "rms_displacement_by_axis_at_298_K_Å": {"B": {"a": 0.073, "b": 0.074, "c": 0.092}, "S": {"a": 0.066, "b": 0.069, "c": 0.085}, "O": {"a": 0.09, "b": 0.087, "c": 0.102}}}, "ground_state": {"method": "r²SCAN+rVV10", "program": "dft", "energy_above_hull_meV_per_atom": 0, "magnetic_order": "none"}, "notes_on_the_results": {"notes": ["For the interpolation, each force constant, apart from the dipoles' part, which is summed by Ewald's method, is shared among its pair's periodic images, with weights that fall as the seventh power of their distance, and the shares are then adjusted to meet Born and Huang's conditions of rotational invariance and zero stress. That leaves the modes at the superlattice's own wavevectors as they were calculated.", "The zone's boundary is listed only where a wave doubles the cell. The softest mode there has 63% of its kinetic energy on O, 27% on S and 10% on B, and moves the atoms mostly along c.", "The dispersion's lines are in the reciprocal axes of the conventional cell, and run from Γ up to the wave that doubles the primitive cell. A point with * is interpolated, which is least sure for the lowest branches, and can make a real mode imaginary, or an imaginary one real. At ζ = 0 the longitudinal modes have their shift for that direction."]}, "run_times": {"this_property": ["r²SCAN+rVV10 single point (13 atoms, 128 k-points): 19 s on 4 vCPUs (AMD EPYC).", "r²SCAN+rVV10 single point, 414 runs: from 5 s (13 atoms, 128 k-points) to 26 s (52 atoms, 32 k-points) on 16 vCPUs (AMD EPYC), summing to 1.9 h.", "r²SCAN DFPT permittivity and Born charges with their ground state (13 atoms, 72 k-points, further k-points of its own for the field's response): 12 s on 16 vCPUs (AMD EPYC).", "phonopy, phonon spectrum and thermal properties from given force constants (13 atoms): 10 s on 4 vCPUs (AMD EPYC).", "phonopy, phonon spectrum and thermal properties from given force constants (13 atoms): 67 s on 1 vCPU (Intel Xeon).", "phonopy, phonon density of states from given force constants (13 atoms): 30 s on 1 vCPU (Intel Xeon).", "phonopy, phonon dispersion from given force constants (13 atoms): 1 s on 1 vCPU (Intel Xeon).", "Together these used 30 vCPU-hours."]}}